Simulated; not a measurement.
{"series": "Responses to fields and strains: ZrO2 with 2n La on cation sites and n W on cation sites, in a cell of 32 formula units, stress-free", "what_changes": "the number n", "about": "These values are gathered from the members' own records, and the series may have further members that aren't given here. A pair of members is compared in the methods that have both. The methods disagree on it if two put it in opposite orders, each by more than any stated margin, and it's otherwise too close to tell if one is within that margin. Signs are counted likewise. A percentage is null where the mean size is within the margin. Agreement between methods doesn't show that they're right.", "quantities": [{"quantity": "the polar phase's mean static permittivity", "methods_and_checks": ["DFT, for one domain at 0 K, from structures that the learned potential PET-MAD proposed. Each functional has its own relaxations. Against measurements, the static permittivity of stress-free cells in r²SCAN+rVV10 had errors of −31 to +145% (8 values) in HfO2 and its alloys and −11 to +27% (6 values) in ZrO2 and its alloys."], "members": [{"member": "n = 0 (Zr32O64)", "r²SCAN+rVV10": 25.0, "r²SCAN": 25.8, "PBEsol": 26.4, "LDA": 24.5, "HSE06": 24.8}, {"member": "n = 1 (Zr29La2WO64)", "r²SCAN+rVV10": 27.4, "r²SCAN": 28.4, "PBEsol": 28.8, "LDA": 26.6, "HSE06": 27.6}, {"member": "n = 2 (Zr26La4W2O64)", "r²SCAN+rVV10": 29.6, "r²SCAN": 31.2, "PBEsol": 31.1, "LDA": 31.4, "HSE06": 30.8}], "agreement": {"margin": 0.3, "all methods": {"on_each_member's_sign": {"agree": 3, "disagree": 0}, "on_each_pair's_order": {"agree": 3, "disagree": 0}}, "r²SCAN against r²SCAN+rVV10": {"on_each_member's_sign": {"agree": 3, "disagree": 0}, "on_each_pair's_order": {"agree": 3, "disagree": 0}, "mean_difference": 1.13, "mean_absolute_difference_as_percent_of_the_mean_size": 4.1, "mean_absolute_difference_in_changes_between_members_as_percent_of_their_mean_size": 17.4}, "PBEsol against r²SCAN+rVV10": {"on_each_member's_sign": {"agree": 3, "disagree": 0}, "on_each_pair's_order": {"agree": 3, "disagree": 0}, "mean_difference": 1.43, "mean_absolute_difference_as_percent_of_the_mean_size": 5.2, "mean_absolute_difference_in_changes_between_members_as_percent_of_their_mean_size": 2.2}, "LDA against r²SCAN+rVV10": {"on_each_member's_sign": {"agree": 3, "disagree": 0}, "on_each_pair's_order": {"agree": 3, "disagree": 0}, "mean_difference": 0.167, "mean_absolute_difference_as_percent_of_the_mean_size": 3.8, "mean_absolute_difference_in_changes_between_members_as_percent_of_their_mean_size": 56.5}, "HSE06 against r²SCAN+rVV10": {"on_each_member's_sign": {"agree": 3, "disagree": 0}, "on_each_pair's_order": {"agree": 3, "disagree": 0}, "mean_difference": 0.4, "mean_absolute_difference_as_percent_of_the_mean_size": 2.0, "mean_absolute_difference_in_changes_between_members_as_percent_of_their_mean_size": 30.4}}}, {"quantity": "the polar phase's e33, in C/m²", "methods_and_checks": ["DFT, for one domain at 0 K, from structures that the learned potential PET-MAD proposed. Each functional has its own relaxations. Signs are for an axis along the polarisation, as counted from the fluorite structure. This quantity wasn't checked against measurements in HfO2 or ZrO2."], "members": [{"member": "n = 0 (Zr32O64)", "r²SCAN+rVV10": -1.66, "r²SCAN": -1.48, "PBEsol": -1.56, "LDA": -1.78, "HSE06": -1.41}, {"member": "n = 1 (Zr29La2WO64)", "r²SCAN+rVV10": -1.99, "r²SCAN": -1.68, "PBEsol": -1.8, "LDA": -2.0, "HSE06": -1.53}, {"member": "n = 2 (Zr26La4W2O64)", "r²SCAN+rVV10": -2.06, "r²SCAN": -2.01, "PBEsol": -1.83, "LDA": -2.19, "HSE06": -2.11}], "agreement": {"margin": 0.015, "all methods": {"on_each_member's_sign": {"agree": 3, "disagree": 0}, "on_each_pair's_order": {"agree": 3, "disagree": 0}}, "r²SCAN against r²SCAN+rVV10": {"on_each_member's_sign": {"agree": 3, "disagree": 0}, "on_each_pair's_order": {"agree": 3, "disagree": 0}, "mean_difference": 0.18, "mean_absolute_difference_as_percent_of_the_mean_size": 9.5, "mean_absolute_difference_in_changes_between_members_as_percent_of_their_mean_size": 65.0}, "PBEsol against r²SCAN+rVV10": {"on_each_member's_sign": {"agree": 3, "disagree": 0}, "on_each_pair's_order": {"agree": 3, "disagree": 0}, "mean_difference": 0.173, "mean_absolute_difference_as_percent_of_the_mean_size": 9.1, "mean_absolute_difference_in_changes_between_members_as_percent_of_their_mean_size": 32.5}, "LDA against r²SCAN+rVV10": {"on_each_member's_sign": {"agree": 3, "disagree": 0}, "on_each_pair's_order": {"agree": 3, "disagree": 0}, "mean_difference": -0.0867, "mean_absolute_difference_as_percent_of_the_mean_size": 4.6, "mean_absolute_difference_in_changes_between_members_as_percent_of_their_mean_size": 30.0}, "HSE06 against r²SCAN+rVV10": {"on_each_member's_sign": {"agree": 3, "disagree": 0}, "on_each_pair's_order": {"agree": 3, "disagree": 0}, "mean_difference": 0.22, "mean_absolute_difference_as_percent_of_the_mean_size": 13.3, "mean_absolute_difference_in_changes_between_members_as_percent_of_their_mean_size": 127.5}}}, {"quantity": "the polar phase's d33 with its plane clamped, in pm/V", "methods_and_checks": ["DFT, for one domain at 0 K, from structures that the learned potential PET-MAD proposed. Each functional has its own relaxations. Signs are for an axis along the polarisation, as counted from the fluorite structure. This quantity wasn't checked against measurements in HfO2 or ZrO2."], "members": [{"member": "n = 0 (Zr32O64)", "r²SCAN+rVV10": -4.43, "r²SCAN": -3.9, "PBEsol": -4.29, "LDA": -4.76, "HSE06": -3.56}, {"member": "n = 1 (Zr29La2WO64)", "r²SCAN+rVV10": -5.77, "r²SCAN": -4.78, "PBEsol": -5.31, "LDA": -5.78, "HSE06": -4.17}, {"member": "n = 2 (Zr26La4W2O64)", "r²SCAN+rVV10": -6.61, "r²SCAN": -6.63, "PBEsol": -5.93, "LDA": -7.35, "HSE06": -7.25}], "agreement": {"margin": 0.05, "all methods": {"on_each_member's_sign": {"agree": 3, "disagree": 0}, "on_each_pair's_order": {"agree": 3, "disagree": 0}}, "r²SCAN against r²SCAN+rVV10": {"on_each_member's_sign": {"agree": 3, "disagree": 0}, "on_each_pair's_order": {"agree": 3, "disagree": 0}, "mean_difference": 0.5, "mean_absolute_difference_as_percent_of_the_mean_size": 9.2, "mean_absolute_difference_in_changes_between_members_as_percent_of_their_mean_size": 46.3}, "PBEsol against r²SCAN+rVV10": {"on_each_member's_sign": {"agree": 3, "disagree": 0}, "on_each_pair's_order": {"agree": 3, "disagree": 0}, "mean_difference": 0.427, "mean_absolute_difference_as_percent_of_the_mean_size": 7.6, "mean_absolute_difference_in_changes_between_members_as_percent_of_their_mean_size": 24.8}, "LDA against r²SCAN+rVV10": {"on_each_member's_sign": {"agree": 3, "disagree": 0}, "on_each_pair's_order": {"agree": 3, "disagree": 0}, "mean_difference": -0.36, "mean_absolute_difference_as_percent_of_the_mean_size": 6.4, "mean_absolute_difference_in_changes_between_members_as_percent_of_their_mean_size": 33.5}, "HSE06 against r²SCAN+rVV10": {"on_each_member's_sign": {"agree": 3, "disagree": 0}, "on_each_pair's_order": {"agree": 3, "disagree": 0}, "mean_difference": 0.61, "mean_absolute_difference_as_percent_of_the_mean_size": 18.5, "mean_absolute_difference_in_changes_between_members_as_percent_of_their_mean_size": 102.8}}}, {"quantity": "the tetragonal phase's mean static permittivity", "methods_and_checks": ["DFT, for one domain at 0 K, from structures that the learned potential PET-MAD proposed. Each functional has its own relaxations. Against measurements, the static permittivity of stress-free cells in r²SCAN+rVV10 had errors of −31 to +145% (8 values) in HfO2 and its alloys and −11 to +27% (6 values) in ZrO2 and its alloys."], "members": [{"member": "n = 0 (Zr32O64)", "r²SCAN+rVV10": 48.7, "r²SCAN": 56.8, "PBEsol": 51.5, "LDA": 40.2, "HSE06": 52.3}, {"member": "n = 1 (Zr29La2WO64)", "r²SCAN+rVV10": 42.2, "r²SCAN": 46.1, "PBEsol": 45.7, "LDA": 38.8, "HSE06": 44.4}, {"member": "n = 2 (Zr26La4W2O64)", "note": "In every method the tetragonal cell has distorted with the cell's own period, and only 31 to 62% of the Hf and Zr that could have eight bonds keep them. That can halve its permittivity. In r²SCAN+rVV10 the tetragonal cell would deform if it were wholly free, so its permittivity is only that of a held cell. The other methods weren't tested for that.", "PBEsol": 60.9, "LDA": 35.2, "HSE06": 49.0}]}, {"quantity": "the monoclinic phase's mean static permittivity", "methods_and_checks": ["DFT, for one domain at 0 K, from structures that the learned potential PET-MAD proposed. Each functional has its own relaxations. Against measurements, the static permittivity of stress-free cells in r²SCAN+rVV10 had errors of −31 to +145% (8 values) in HfO2 and its alloys and −11 to +27% (6 values) in ZrO2 and its alloys."], "members": [{"member": "n = 0 (Zr32O64)", "r²SCAN+rVV10": 19.8, "r²SCAN": 20.1, "PBEsol": 20.6, "LDA": 19.5, "HSE06": 19.2}, {"member": "n = 1 (Zr29La2WO64)", "r²SCAN+rVV10": 21.3, "r²SCAN": 22.2, "PBEsol": 22.2, "LDA": 20.8, "HSE06": 21.6}, {"member": "n = 2 (Zr26La4W2O64)", "note": "In every method the monoclinic cell lies 36 to 43% of the way from the pure phase to the tetragonal phase, so its permittivity can be far from an undistorted one's.", "r²SCAN+rVV10": 29.7, "r²SCAN": 29.0, "PBEsol": 27.4, "LDA": 25.3, "HSE06": 26.8}], "agreement": {"margin": 0.3, "all methods": {"on_each_member's_sign": {"agree": 3, "disagree": 0}, "on_each_pair's_order": {"agree": 3, "disagree": 0}}, "r²SCAN against r²SCAN+rVV10": {"on_each_member's_sign": {"agree": 3, "disagree": 0}, "on_each_pair's_order": {"agree": 3, "disagree": 0}, "mean_difference": 0.167, "mean_absolute_difference_as_percent_of_the_mean_size": 2.7, "mean_absolute_difference_in_changes_between_members_as_percent_of_their_mean_size": 16.2}, "PBEsol against r²SCAN+rVV10": {"on_each_member's_sign": {"agree": 3, "disagree": 0}, "on_each_pair's_order": {"agree": 3, "disagree": 0}, "mean_difference": -0.2, "mean_absolute_difference_as_percent_of_the_mean_size": 5.6, "mean_absolute_difference_in_changes_between_members_as_percent_of_their_mean_size": 32.3}, "LDA against r²SCAN+rVV10": {"on_each_member's_sign": {"agree": 3, "disagree": 0}, "on_each_pair's_order": {"agree": 3, "disagree": 0}, "mean_difference": -1.73, "mean_absolute_difference_as_percent_of_the_mean_size": 7.3, "mean_absolute_difference_in_changes_between_members_as_percent_of_their_mean_size": 41.4}, "HSE06 against r²SCAN+rVV10": {"on_each_member's_sign": {"agree": 3, "disagree": 0}, "on_each_pair's_order": {"agree": 3, "disagree": 0}, "mean_difference": -1.07, "mean_absolute_difference_as_percent_of_the_mean_size": 5.4, "mean_absolute_difference_in_changes_between_members_as_percent_of_their_mean_size": 32.3}}}]}